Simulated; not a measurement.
{"formula": "La5Ir3", "space_group": "P4/ncc", "property": "relaxed structure and formation energy", "method": {"name": "r²SCAN", "program": "our DFT code", "known_error": "On alloys and other crystals with few anions or none in our tests, it missed measured formation enthalpies by 0.05 eV per atom and volumes by 1.5% on average. Its competing phases and elements may have used one too. Put on one zero, their energies agreed within 0.13 meV per atom in nine of ten, but about one magnetic run in fifty ended in another state."}, "notes": ["A learned potential took the relaxation's first steps, and DFT finished it. No distortion of lower symmetry was looked for, except any that an order of spins or orbitals brings, so the crystal may be unstable against one.", "The values with spin–orbit coupling rest on a further run, with no atom moved. All the others leave it out. In our tests on six compounds, our DFT code and VASP differed by 0.01 eV per atom on average in the coupling's effect on the formation energy.", "The hull is built from a list of measured and predicted phases of these elements, in the same method. Most of those were relaxed by a learned potential and then loosely by DFT, which in a few left the potential's cell as it was.", "In our tests the cohesive energies of 22 transition metals missed by 0.4 eV per atom on average, and a compound carries its elements' errors in proportion.", "The states at the Fermi level are averaged over about 0.1 eV.", "A label such as La1 counts that element's sites, in the structure's order.", "The formation energy is relative to double hcp La and fcc Ir."], "caution": "Some of these results are doubtful; see the notes after them.", "structure": {"origin_choice": 2, "cell": {"a": 11.438, "c": 6.636}, "sites": [["La", "4b", 0.75, 0.25, 0], ["La", "16g", 0.0436, 0.157, 0.0994], ["Ir", "4c", 0.25, 0.25, 0.3635], ["Ir", "8f", 0.0964, 0.9036, 0.25]], "relaxed_in": "r²SCAN", "before_relaxation": {"source": "a calculated one from the Materials Project", "space_group": "P4/ncc", "origin_choice": 2, "cell": {"a": 11.435, "c": 6.631}, "sites": [["La", "4b", 0.75, 0.25, 0], ["La", "16g", 0.0433, 0.157, 0.1013], ["Ir", "4c", 0.25, 0.25, 0.367], ["Ir", "8f", 0.0964, 0.9036, 0.25]]}}, "values": {"formation_energy_eV_per_atom": -0.729, "energy_above_hull_meV_per_atom": 0, "cohesive_energy_eV_per_atom": 5.86, "band_gap_eV": 0.0, "states_at_fermi_level_per_eV_per_atom": 0.82, "unenhanced_sommerfeld_coefficient_mJ_per_K2_per_mol_of_atoms": 1.94, "density_g_per_cm3": 9.72, "volume_Å3_per_atom": 27.13, "magnetic_order": "none", "formation_energy_with_spin_orbit_eV_per_atom": -0.71, "band_gap_with_spin_orbit_eV": 0.0, "states_at_fermi_level_with_spin_orbit_per_eV_per_atom": 0.83, "dimensions_of_bonding": 3, "is_polar": false, "nearest_neighbours_Å": {"La–Ir": 2.9}, "neighbours": {"La1": "4 Ir at 2.99 Å and 6 La (2 at 3.32 and 4 at 3.58 Å)", "La2": "5 Ir at 2.90 to 3.39 Å and 9 La at 3.58 to 3.95 Å", "Ir1": "8 La (4 at 3.03 and 4 at 3.13 Å) and 2 Ir at 3.32 Å", "Ir2": "8 La at 2.90 to 3.39 Å"}, "lowest_mixture_of_other_formulas": [{"formula": "La2Ir", "space_group": "Pnma", "share_of_atoms": 0.562, "formation_energy_eV_per_atom": -0.685, "structure_is_from": "Alexandria"}, {"formula": "La4Ir3", "space_group": "I-43d", "share_of_atoms": 0.438, "formation_energy_eV_per_atom": -0.76, "structure_is_by_analogy": true}], "energy_above_that_mixture_meV_per_atom": -11}, "notes_on_the_results": {"notes": ["Learned potentials relaxed some other structures of this formula and put them higher, and DFT didn't calculate them, so one may still be lower. The nearest is in space group P6_3/mcm, and is estimated to lie about 40 meV per atom higher.", "The relaxed crystal is itself among the listed phases, one from the Materials Project, and the Materials Project or the COD lists a sample in its space group.", "No lower state came from starting with parallel or opposed spins. The first, coarse run had moments, which died in the relaxation."]}, "run_times": {"relaxation_and_ground_state": ["The learned potential PET-MAD, first guess at the structure, which DFT may not use (32 atoms): 15 s on 4 vCPUs (AMD EPYC).", "Our DFT code, r²SCAN single point (32 atoms, 12 k-points, spin-polarised): 84 s on 4 vCPUs (AMD EPYC).", "Our DFT code, r²SCAN single point, 24 runs: from 18 s (32 atoms, 48 k-points, light settings) to 2.9 min (64 atoms, 3×3×3 k-mesh, spin-polarised, light settings) on 16 vCPUs (AMD EPYC), summing to 22 min.", "Our DFT code, r²SCAN relaxation, 2 runs (32 atoms, 54 k-points, spin-polarised, 6 steps): 1.7 to 2.5 min each on 16 vCPUs (AMD EPYC).", "Our DFT code, r²SCAN single point with band energies (32 atoms, 54 k-points, bands at 54 k-points): 72 s on 16 vCPUs (AMD EPYC).", "Our DFT code, r²SCAN single point with density of states (32 atoms, 45 k-points, 360-point k-mesh for the density of states): 53 s on 16 vCPUs (AMD EPYC).", "Our DFT code, r²SCAN+SOC single point with density of states (32 atoms, 45 k-points, 360-point k-mesh for the density of states): 5.4 min on 16 vCPUs (AMD EPYC).", "Together these used 9.0 vCPU-hours."]}}